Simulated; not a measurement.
{"what": "Modifying a surface, as before an etch: added F, on bare diamond(100), with symmetric dimers (2×1)", "coverage": "12 F atoms in the cell, which is 11.9 per nm², or 3/4 for each (1×1) cell of the unreconstructed face", "series": "The coverage changes, through 2, 4, 8, 12, 16, 20 and 24 in the cell.", "method": "Plane-wave PAW DFT in our DFT code, with a smooth cutoff centred on 570 eV, a Γ-centred 3×3 mesh, a dipole correction, and Gaussian smearing of 0.02 eV, extrapolated to zero. Slabs and gases were relaxed in r²SCAN+rVV10. RPBE, rev-vdW-DF2 and HSE06 are single points on the r²SCAN+rVV10 structures and lattice, and of those only rev-vdW-DF2 has dispersion. The cell keeps the untreated lattice, so a modified layer can be strained. Energies have no zero-point, thermal or spin–orbit terms, and none is a barrier. Each slab's energy had a search for lower electronic states, spin-polarised ones included (a lighter one in HSE06). Each gas is the lowest of a few shapes, in each functional's own lowest spin, which needn't be the measured ground state.", "starting_surface": "C₁₂₈H₁₆, over 101.2 Å². The slab was cut from the bulk crystal, with 8 atomic layers and a back of H-ended dimers. The lowest 3 layers and their H are held. In r²SCAN+rVV10 this slab is slightly lower with weak magnetic moments, which may be an artefact of the functional.", "search": "Basin hopping with short anneals, on the learned potentials PET-MAD-XS and PET-MAD-S (1.6), which have no spin, tried 12,833 structures, with the added atoms on the surface, in its bonds and beneath it. The lowest structures at a lower coverage (repeated at other sites) and with other added elements were also tried here, first on a learned potential. The surface's own atoms could move, but none was added or lost. A structure didn't count if a molecule had come off, if two like added atoms had bonded, if one lay among the held atoms, or if it stood over 6 Å above the starting top. DFT calculated 15 of them and relaxed 4, with PET-MAD-S choosing the optimiser's steps. The lowest in this cell needn't be the real surface's form, nor one that it can reach.", "known_errors": "This kind's check against measurements passed for structures, and missed for energies and levels. In r²SCAN+rVV10, 25 bond lengths of adatoms on metals, Si and Ge were off by a mean 1.3% (0.03 Å), and the commonest site was right in all 30 layers, though for I on Ni(100) the lowest structure was a rebuilt one, and not the measured overlayer. It overbound H, O, Cl and I on metals by a mean 12% of the bond to the free atom (0.41 eV in 14 cases, against a mark of 8%), and by 28% in the four with a halogen. On those 14, rev-vdW-DF2 erred by 12% and RPBE by 5%. They take the lowest calculated coverage, which can be below the measured one. In r²SCAN+rVV10, eight changes of a work function, ionisation energy or electron affinity were off by a mean 38% (0.51 eV, against a mark of 25%), and 11 of 12 measured signs were right. The largest error was 87% (2.6 eV), for O on diamond, where the search found a rebuilt layer that the real surface needn't have. No binding energy was checked on a semiconductor. Against nine measured enthalpies of reactions among main-group gases, the bare electronic energies were off by a mean 2% (0.16 eV) in r²SCAN+rVV10, 8% in RPBE, 5% in rev-vdW-DF2 and 2% in HSE06. Against four of tungsten's fluorides, which also lack spin–orbit coupling, r²SCAN+rVV10 overbound by a mean 7% (0.9 eV). Removal energies haven't been checked against measurements, and aren't etch rates. They can jump by several eV between coverages, with how well the hole heals. Of about 1,600 whose remaining atoms another calculation also reached, a fifth were over 10% lower with the rest in its lowest known form. RPBE's removal energies can be far below the others'. In one test each on Si, TiN and HfO₂, relaxing the slabs in RPBE at its own volume raised them by 1, 5 and 19% (up to 0.65 eV), which closed under a fifth of that difference. A second search, twice as hard and from another seed, ended over 0.05 eV a cell above or below the first in 3 of 78 plain overlayers, and in 33 of 76 rebuilt layers. Those 33 differed by a median 3% of the mean reaction energy (0.04 eV), and four by over 10%. On the same structures and one k-point, VASP differed from our DFT code by a mean 0.7% in both 173 reaction energies (0.01 eV) and 100 removal energies (0.03 eV).", "lowest_structure_in_r²SCAN+rVV10": "The added atoms lie on the surface, and break none of its back bonds.", "reaction_energies_eV (negative is downhill)": [{"reaction": "1/2 F₂(g) → F(surface)", "mean_from_the_starting_surface": {"r²SCAN+rVV10": -3.87, "RPBE": -3.33, "rev-vdW-DF2": -3.65, "HSE06": -3.79}, "methods_on_its_sign": "they agree", "mean_from_8_to_12_in_the_cell": {"r²SCAN+rVV10": -3.67, "RPBE": -3.03, "rev-vdW-DF2": -3.41, "HSE06": -3.54}}, {"reaction": "F(g) → F(surface)", "mean_from_the_starting_surface": {"r²SCAN+rVV10": -4.73, "RPBE": -4.31, "rev-vdW-DF2": -4.82, "HSE06": -4.56}, "methods_on_its_sign": "they agree"}, {"reaction": "HF(g) → F(surface) + 1/2 H₂(g)", "mean_from_the_starting_surface": {"r²SCAN+rVV10": -1.06, "RPBE": -0.63, "rev-vdW-DF2": -0.94, "HSE06": -0.88}, "methods_on_its_sign": "they agree"}], "taking_off_an_atom": {"about": "The energy to take one atom of the surface into the gas, alone or with ligands from within 5 Å. PET-MAD-S ranked up to 12 unlike atoms that have enough within that reach, mostly with only their own and the nearest others, and DFT relaxed what the easiest of those left behind. That had no further search, so each value is an upper bound on its reaction's energy in this cell. A lone atom was taken from a modified site. Bonds and moves are net changes, since a like atom can drop into the hole. Only these products were tried.", "from_this_surface": [{"leaves_as": "CF(g)", "its_unpaired_electrons_in_r²SCAN+rVV10": 1, "energy_eV": {"r²SCAN+rVV10": 8.44, "RPBE": 7.54, "rev-vdW-DF2": 8.48, "HSE06": 8.69}, "methods_on_the_sign": "they agree", "bonds_cut": {"C–C": 3}, "its_ligands": "It had 1 of its 1 ligand already.", "atoms_tried": 10, "largest_move_of_the_rest_Å": 0.76}, {"leaves_as": "CF₂(g)", "its_unpaired_electrons_in_r²SCAN+rVV10": 0, "energy_eV": {"r²SCAN+rVV10": 7.72, "RPBE": 6.28, "rev-vdW-DF2": 7.45, "HSE06": 7.71}, "methods_on_the_sign": "they agree", "bonds_cut": {"C–C": 3, "C–F": 1}, "its_ligands": "It had 1 of its 2 ligands, and took 1 from other atoms.", "atoms_tried": 12, "largest_move_of_the_rest_Å": 0.25}, {"leaves_as": "CF₄(g)", "its_unpaired_electrons_in_r²SCAN+rVV10": 0, "energy_eV": {"r²SCAN+rVV10": 7.47, "RPBE": 5.93, "rev-vdW-DF2": 7.35, "HSE06": 7.26}, "methods_on_the_sign": "they agree", "bonds_cut": {"C–C": 3, "C–F": 3}, "its_ligands": "It had 1 of its 4 ligands, and took 3 from other atoms.", "atoms_tried": 12, "largest_move_of_the_rest_Å": 0.34}], "from_the_starting_surface": [{"leaves_as": "C(g)", "its_unpaired_electrons_in_r²SCAN+rVV10": 2, "energy_eV": {"r²SCAN+rVV10": 9.87, "RPBE": 9.75, "rev-vdW-DF2": 10.45, "HSE06": 10.34}, "methods_on_the_sign": "they agree", "bonds_cut": {"C–C": 3}, "atoms_tried": 3, "largest_move_of_the_rest_Å": 0.55, "doubts": ["Some of these results are doubtful; see the notes after them."], "notes_on_the_results": {"doubts": ["In r²SCAN+rVV10 the program warned of: unconfirmed state.", "In RPBE the program warned of: unconfirmed state.", "In rev-vdW-DF2 the program warned of: unconfirmed state."]}}]}, "the_modified_layer": {"about": "All in r²SCAN+rVV10, as means over each group. For the surface's own atoms, two numbers are the values before and after the modification. Bonds are judged by distance. A back bond joins two of the starting surface's atoms, other than H and terminal groups, and counts as broken once it's 25% longer or another atom has gone into it. ICOHP (more negative for a stronger covalent bond, and not a bond energy) and the bond order ICOBI come from our DFT code's own, still provisional projection, and compare only between bonds of the same elements. Bader's charges are left out where their basins are in doubt. Löwdin's depend on the projection, and show only trends.", "added_atoms": [{"atoms": "12 F, bonded to 1 C", "height_over_those_Å": 1.26, "Bader_charge_e": -0.65, "Löwdin_charge_e": -0.23, "F–C": {"length_Å": 1.352, "ICOHP_eV": -12.86, "ICOBI": 0.92}}], "lowest_and_highest_added_atom_over_the_starting_top_Å": [1.33, 1.38], "mean_distance_to_the_nearest_like_added_atom_Å": {"F": 2.53}, "the_surface's_atoms": [{"atoms": "12 C, bonded to 1 F of the added atoms", "rise_Å": 0.1, "Bader_charge_e": [-0.04, 0.65], "change_of_Löwdin_charge_e": 0.31, "size_of_the_Hirshfeld_moment_μB": [0.26, 0], "back_bonds_an_atom": {"before": 3.0, "kept": 3.0}, "kept_back_bonds": {"to": "C", "length_Å": [1.469, 1.564], "ICOHP_eV": [-12.84, -10.23], "ICOBI": [1.185, 0.919]}}], "broken_back_bonds_in_the_cell": 0, "the_cell's_net_and_summed_absolute_moments_μB": {"before": [0.0, 4.2], "after": [-0.0, 0.8]}}, "levels_eV": {"about": "The edges are the highest filled and lowest empty levels on the mesh, from the vacuum over the top face. The whole slab's are often states of its untreated back. They are a thin slab's, which may be surface states, and aren't the bulk's ionisation energy or electron affinity.", "edges": {"r²SCAN+rVV10": {"before": {"whole_slab": [-5.97, -4.09]}, "after": {"whole_slab": [-7.76, -4.85]}}, "HSE06": {"before": {"whole_slab": [-6.35, -3.8]}, "after": {"whole_slab": [-8.3, -4.67]}}}, "rise_of_the_vacuum_level_over_the_held_atoms'_potential": {"r²SCAN+rVV10": 1.29, "RPBE": 1.15, "rev-vdW-DF2": 1.16, "HSE06": 1.43}}, "other_structures": {"others_that_r²SCAN+rVV10_relaxed_to_within_0.01_to_0.2_eV_a_cell": 1, "some_with_other_sites_or_bonds (which needn't be the next lowest)": [{"r²SCAN+rVV10_energy_above_this_one_eV_a_cell": 0.64, "added_atoms": "12 F bonded to 1 C. Broken bonds of the surface's own: 8. New ones: 8."}]}, "structure": {"about": "Relaxed in r²SCAN+rVV10, in Cartesian Å, and without its 64 deepest atoms.", "cell": [[10.062, 0.0, 0.0], [0.0, 10.062, 0.0], [0.0, 0.0, 27.0]], "added": ["F 7.54 3.78 10.41", "F 5.03 8.81 10.41", "F 4.97 3.78 10.40", "F 7.60 8.81 10.40", "F 0.05 3.86 10.39", "F 2.46 8.89 10.39", "F 7.54 1.26 10.37", "F 5.03 6.29 10.37", "F 4.97 1.25 10.37", "F 7.60 6.28 10.37", "F 2.46 6.21 10.36", "F 0.05 1.18 10.36"], "others": ["C 0.00 3.35 9.13", "C 2.51 8.38 9.13", "C 5.03 3.34 9.13", "C 7.55 8.37 9.13", "C 7.55 3.35 9.13", "C 5.03 8.38 9.13", "C 0.00 1.72 9.11", "C 2.51 6.75 9.11", "C 7.55 6.76 9.11", "C 5.03 1.73 9.11", "C 7.55 1.73 9.11", "C 5.03 6.76 9.11", "C 2.52 3.23 8.99", "C 0.00 8.26 8.99", "C 2.52 1.85 8.98", "C 0.00 6.88 8.98", "C 8.81 3.72 8.33", "C 3.77 8.75 8.33", "C 6.29 3.72 8.33", "C 6.29 8.75 8.33", "C 1.25 3.71 8.32", "C 1.27 8.74 8.32", "C 3.78 3.71 8.32", "C 8.80 8.74 8.32", "C 8.81 1.36 8.30", "C 3.77 6.39 8.30", "C 6.29 6.39 8.30", "C 6.29 1.36 8.30", "C 1.27 6.40 8.30", "C 1.25 1.37 8.30", "C 8.80 6.40 8.30", "C 3.78 1.37 8.30", "C 1.26 5.04 7.51", "C 1.26 0.01 7.51", "C 8.81 5.05 7.51", "C 3.77 5.04 7.51", "C 3.77 0.02 7.51", "C 8.81 0.01 7.51", "C 6.29 5.04 7.50", "C 6.29 0.01 7.50", "C 8.81 2.56 7.32", "C 3.77 7.59 7.32", "C 6.29 2.56 7.32", "C 6.29 7.59 7.32", "C 1.23 2.56 7.29", "C 1.29 7.59 7.29", "C 3.80 2.56 7.29", "C 8.78 7.59 7.29", "C 0.00 5.04 6.58", "C 2.52 5.04 6.58", "C 2.52 0.01 6.58", "C 0.00 0.01 6.58", "C 7.55 5.04 6.58", "C 5.03 5.04 6.58", "C 5.03 0.01 6.58", "C 7.55 0.01 6.58", "C 7.55 2.56 6.47", "C 5.03 7.59 6.47", "C 2.52 2.56 6.46", "C 0.00 7.59 6.46", "C 10.05 2.56 6.45", "C 2.53 7.59 6.45", "C 5.04 2.56 6.45", "C 7.54 7.59 6.45", "C 5.03 6.29 5.68", "C 7.55 1.26 5.68", "C 0.00 6.29 5.68", "C 2.52 1.26 5.68", "C 2.52 6.29 5.68", "C 10.06 1.26 5.68", "C 7.54 6.29 5.68", "C 5.03 1.26 5.68", "C 7.55 3.82 5.57", "C 5.03 8.85 5.57", "C 2.52 3.82 5.57", "C 0.00 8.85 5.57", "C 10.06 3.82 5.56", "C 2.52 8.85 5.56", "C 5.04 3.82 5.56", "C 7.54 8.85 5.56"]}, "run_times": ["r²SCAN+rVV10 relaxation of the starting surface in our DFT code, with other functionals' single points (144 atoms): 2,129 s on 16 vCPUs (AMD EPYC).", "r²SCAN+rVV10 relaxations of a gas in our DFT code, with other functionals' single points, 8 runs (1 to 5 atoms): 29 to 1,851 s each on 8 vCPUs (AMD EPYC).", "relaxations with the treatment undone, on the learned potential PET-MAD-S (1.6): 55 s on 16 vCPUs (AMD EPYC).", "r²SCAN+rVV10 relaxations of the surfaces that products leave behind, in our DFT code, with other functionals' single points, 3 runs (143 to 154 atoms): 2,890 to 14,423 s each on 16 vCPUs (AMD EPYC, Intel Xeon).", "HSE06 single points in our DFT code, from r²SCAN+rVV10's states, 2 runs (143 to 154 atoms): 88 to 195 s each on one H200.", "basin hopping on the learned potentials PET-MAD-XS and PET-MAD-S (1.6), 2 runs (156 atoms): 3,805 to 7,185 s each on 16 vCPUs (AMD EPYC).", "r²SCAN+rVV10 relaxations of a coverage's candidates in our DFT code, with other functionals' single points (156 atoms): 7,436 s on 16 vCPUs (AMD EPYC).", "relaxations with a learned potential, and not DFT, 4 runs (156 atoms): 1 to 2 s each on one shared H100.", "HSE06 single points in our DFT code, from r²SCAN+rVV10's states (154 atoms): 72 s on one H100."]}